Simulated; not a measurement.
{"formula": "Y2Rh", "space_group": "Pnma", "property": "orbital make-up of the electronic states", "method": {"name": "r²SCAN, with Löwdin's projections of the states", "program": "our DFT code", "known_error": "In our tests on 61 crystals, our DFT code and VASP agreed within 0.05 eV on a centre and 1 point on a share nine times in ten, but another choice of orbitals often changes a share by 10 to 60% of itself, and typically moves a centre by 0.1 eV, or by 0.3 for an early metal's d and 0.7 for a metal's p."}, "notes": ["Our DFT code projects the states on free atoms' orbitals, made orthogonal by Löwdin's method, and our own script averages over energy, so counts and shares are approximate.", "A shell's centre is the mean energy of the middle 80% of its filled states, over all its element's atoms, and its marks are the means around their 10% and 90% points. Its count includes its share of the bonds, so a formally empty shell has one too.", "Energies are from the Fermi level, and states are counted down to −12 eV, or −17 for Y 4d. A shell may have gaps between its marks, so its centre is a mean and needn't be a level. Weight in a distant band can pull a mark far out, and the centre too.", "Densities of states are of both spins, and are converged to about 5%, except beside narrow peaks and in dips. Those at the Fermi level are averaged over about 0.1 eV, so beside a steep edge they take in its tail.", "The rest of the states lies in shells that aren't named, such as most elements' outer s, or in no orbital, as between the atoms. Most metals' empty p shells aren't projected on, so their neighbours' counts and shares take in part of that weight.", "The d shell of Y is wide enough to take in part of the neighbours' states, so its weight in the filled states and at the Fermi level can be too high."], "values": {"filled_shells": {"Y 4d": {"electrons_per_atom": 2.0, "centre_eV": -1.77, "lower_mark_eV": -3.1, "upper_mark_eV": -0.2}, "Rh 4d": {"electrons_per_atom": 8.4, "centre_eV": -2.44, "lower_mark_eV": -3.0, "upper_mark_eV": -1.9}}, "states_at_the_fermi_level_per_eV_per_atom": 0.93, "mean_states_per_eV_per_atom_in_ranges_from_the_fermi_level": {"−1.5 to 0 eV": 0.64, "−0.3 to 0 eV": 1.03, "0 to 0.3 eV": 0.87, "0 to 1.5 eV": 0.74}, "shares_at_the_fermi_level_percent": {"Y 4d": 75, "Rh 4d": 9, "the rest": 17}, "states_at_the_fermi_level_per_eV_per_atom_of_its_element": {"Y 4d": 1.04, "Rh 4d": 0.24}}, "structure": {"cell": {"a": 7.136, "b": 4.731, "c": 8.714}, "sites": [["Y", "4c", 0.0094, 0.25, 0.1629], ["Y", "4c", 0.1398, 0.25, 0.585], ["Rh", "4c", 0.2422, 0.25, 0.9139]], "relaxed_in": "r²SCAN", "starting_structure": "a calculated one from the Open Quantum Materials Database"}, "ground_state": {"method": "r²SCAN", "program": "our DFT code", "energy_above_hull_meV_per_atom": 35, "magnetic_order": "none"}, "notes_on_the_results": {"notes": ["Within 1.5 eV of the Fermi level the density of states, per eV and atom and averaged over about 0.1 eV, is highest (1.05) at the upper end of that range. Within 1.5 eV of the Fermi level it is lowest (0.34) at +1.20 eV."]}, "run_times": {"this_property": ["Our DFT code, r²SCAN single point with density of states (12 atoms, 160 k-points, 1,008-point k-mesh for the density of states): 34 s on 16 vCPUs (AMD EPYC)."]}}